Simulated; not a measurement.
{"formula": "Li2PtF6", "space_group": "P4_2/mnm", "property": "orbital make-up of the electronic states", "method": {"name": "r²SCAN, with Löwdin's projections of the states", "program": "our DFT code", "known_error": "In our tests on 61 crystals, our DFT code and VASP agreed within 0.05 eV on a centre and 1 point on a share nine times in ten, but another choice of orbitals often changes a share by 10 to 60% of itself, and typically moves a centre by 0.1 eV, or by 0.3 for an early metal's d and 0.7 for a metal's p."}, "notes": ["Our DFT code projects the states on free atoms' orbitals, made orthogonal by Löwdin's method, and our own script averages over energy, so counts and shares are approximate.", "A shell's centre is the mean energy of the middle 80% of its filled states, over all its element's atoms, and its marks are the means around their 10% and 90% points. Its count includes its share of the bonds, so a formally empty shell has one too.", "What a shell has below the lowest energy that is counted, as in the 2s bands of N, O and F, is left out, so its count can be short.", "Energies are from the valence-band top, and states are counted down to −12 eV. A shell may have gaps between its marks, so its centre is a mean and needn't be a level. Weight in a distant band can pull a mark far out, and the centre too.", "The shares of the highest filled and the lowest empty state are means over any states that are degenerate with them. Those within 0.3 eV can differ, since a flatter band nearby can outweigh that state.", "The rest of the states lies in shells that aren't named, such as most elements' outer s, or in no orbital, as between the atoms. Most metals' empty p shells aren't projected on, so their neighbours' counts and shares take in part of that weight.", "These states are calculated without spin–orbit coupling, which would split Pt 5d.", "The remaining notes are on the crystal's structure and ground state.", "In our tests on compounds of Rh, Ir, Pd, Pt or Au with oxygen or a halogen, the gap in r²SCAN was typically 30 to 50% narrower than HSE06's, which may itself be too wide.", "With spin–orbit coupling a gap in r²SCAN is usually too narrow, so it needn't be nearer the real one than the gap without."], "values": {"filled_shells": {"Pt 5d": {"electrons_per_atom": 7.4, "centre_eV": -3.12, "lower_mark_eV": -6.4, "upper_mark_eV": -0.1}, "F 2p": {"electrons_per_atom": 5.6, "centre_eV": -3.45, "lower_mark_eV": -5.9, "upper_mark_eV": -1.5}}, "shares_within_0.3_eV_of_the_valence_band_top_percent": {"Pt 5d": 53, "F 2p": 46, "the rest": 2}, "shares_within_0.3_eV_of_the_conduction_band_bottom_percent": {"Pt 5d": 56, "F 2p": 39, "the rest": 5}, "shares_of_the_highest_filled_state_percent": {"Pt 5d": 50, "F 2p": 49, "the rest": 1}, "shares_of_the_lowest_empty_state_percent": {"Pt 5d": 58, "F 2p": 35, "the rest": 7}}, "structure": {"cell": {"a": 4.625, "c": 9.115}, "sites": [["Li", "4e", 0, 0, 0.3366], ["Pt", "2a", 0, 0, 0], ["F", "4f", 0.2973, 0.2973, 0], ["F", "8j", 0.3063, 0.3063, 0.3379]], "relaxed_in": "r²SCAN", "starting_structure": "a measured one from the Crystallography Open Database"}, "ground_state": {"method": "r²SCAN", "program": "our DFT code", "energy_above_hull_meV_per_atom": 0, "magnetic_order": "none"}, "run_times": {"this_property": ["Our DFT code, r²SCAN single point with density of states (18 atoms, 108 k-points, 864-point k-mesh for the density of states): 11 s on 16 vCPUs (AMD EPYC)."]}}